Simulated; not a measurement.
{"subject": "Segregation of Ru in place of Sc to the Σ3 (112)[1-10] symmetric tilt boundary of Al3Sc (L12)", "series": ["Guests in place of Sc at the Σ3 (112)[1-10] symmetric tilt boundary of Al3Sc (L12), in which the guest changes", "Ru in place of Sc at the grain boundaries of Al3Sc (L12), in which the boundary changes"], "method": "Plane-wave PAW r²SCAN, at a cutoff of 450 eV, with no spin–orbit coupling, zero-point energy or entropy. The periodic cell has 240 sites and one guest for every 1.64 nm² of the boundary, 13.6 Å from its images. Its size is fixed, and its second boundary, whose atoms are held, is 12.8 Å away. The learned potential PET-MAD proposed forms at the boundary from 45 starts. r²SCAN relaxed 6 of those forms, mostly the likeliest to be lowest. The perfect crystal, in a cell of 108 sites, was searched likewise. Throughout, the perfect crystal included, the guest replaces one Sc atom. It may prefer another sort of site, which isn't compared here. A guest beside a vacancy wasn't tried, and a large one may lie lower there. Relaxations ran to 0.015 eV/Å, looser than the program's default, on 2 k-points with a Gaussian smearing of 0.25 eV. Each energy is a single point on 15 k-points, at a smearing of 0.15 eV, with a search for lower electronic states, extrapolated to no smearing. In those the program solves a few k-points and interpolates to the rest, which isn't its default, and the search's trials take a coarser mesh. The other cells' meshes are about as dense. The other methods are such single points on r²SCAN's lowest structures, scaled to their own volume of Al3Sc: PBEsol (360 eV, lengths × 0.9961) and RPBE (360 eV, lengths × 1.0128). Neighbours are an element's atoms up to 1.25 times as far as its nearest. A Bader charge is left out where the program warned that the basins are ill-defined. A segregation energy is a form's energy less that of the guest's lowest form in the perfect crystal, so a negative one means that the boundary binds it. Whether the guest would dissolve or precipitate isn't tested.", "known_errors": "In our tests on 6 cases in conducting compounds, twice the area moved the lowest segregation energy by 0.03 eV on average (3% of the mean size, and at most 0.05 eV), and the change in the work of separation by 0.02 eV on average (2% of the mean size, and at most 0.03 eV). Harder searches on other potentials found a form over 0.05 eV lower, in the bulk or at the boundary, in 1 of 20 random cases, and on the faces in 1 of 20. The wider cells were of NiAl, RuAl and TiN, the searches were in those, ZrN and TaN, and neither had a silicide or an antisite.", "lab_check": "Too few measurements could be compared to pass or fail our segregation energies in conducting compounds. Against the only one, a loosely measured free energy in NiAl, r²SCAN bound the guest too strongly, by 438% of the measured size.", "clean_boundary": {"method": "r²SCAN", "crystal": "L12", "sigma": 3, "disorientation_deg": 60.0, "energy_J_m2": 0.94, "excess_volume_A": 0.29, "roomiest_hole_radius_A": 2.17, "roomiest_hole_radius_in_the_bulk_A": 2.04, "repeat_in_coincidence_cells": 2, "found_by": "A search of 9,263 trials on interatomic potentials, ranked by the learned PET-MAD, varied the grains' slide, the boundary's number of atoms and its repeat, at the crystal's composition. r²SCAN relaxed the lowest candidates, and this is the lowest of those that ended soundly, or the simplest that ties with it. Another form lies within 3% of its energy."}, "in_the_perfect_crystal": [{"form": "in place of Sc", "r²SCAN": {"site_without_the_guest": {"neighbours": "12 Al at a mean 2.89 Å", "Voronoi_volume_A3": 17.1}, "guest_off_that_site_A": 0.52, "guest_to_neighbours_A": {"Al": [2.5, 2.5, 2.54, 2.75, 2.76, 2.81, 2.83, 2.87, 2.88]}, "guest_Voronoi_volume_A3": 15.7, "largest_move_of_the_host_A": 0.13, "guest_Bader_charge_e": -2.85}}], "at_the_boundary": [{"form": "in place of Sc, 2.0 Å from the plane (the tightest site)", "such_places_per_nm2": 2.44, "r²SCAN": {"site_without_the_guest": {"neighbours": "11 Al at a mean 2.84 Å", "Voronoi_volume_A3": 16.8}, "guest_to_neighbours_A": {"Al": [2.56, 2.61, 2.66, 2.67, 2.7, 2.7, 2.74, 2.76, 2.79, 2.82, 3.09]}, "guest_Voronoi_volume_A3": 14.8, "largest_move_of_the_host_A": 0.36, "segregation_energy_eV": -1.47}}, {"form": "in place of Sc, 0.6 Å from the plane (the roomiest site)", "such_places_per_nm2": 1.22, "r²SCAN": {"site_without_the_guest": {"neighbours": "11 Al at a mean 3.10 Å and 3 Sc at a mean 3.22 Å", "Voronoi_volume_A3": 19.8}, "guest_off_that_site_A": 0.8, "guest_to_neighbours_A": {"Al": [2.46, 2.46, 2.57, 2.66, 2.66, 2.74, 2.74], "Sc": [3.24, 3.25, 3.69, 3.94, 3.94, 3.95]}, "guest_Voronoi_volume_A3": 17.6, "largest_move_of_the_host_A": 0.22, "guest_Bader_charge_e": -3.19, "segregation_energy_eV": -0.93}}, {"form": "in place of Sc, 2.8 Å from the plane", "such_places_per_nm2": 1.22, "r²SCAN": {"site_without_the_guest": {"neighbours": "11 Al at a mean 2.86 Å and 6 Sc at a mean 4.03 Å", "Voronoi_volume_A3": 17.3}, "guest_off_that_site_A": 0.4, "guest_to_neighbours_A": {"Al": [2.53, 2.58, 2.65, 2.68, 2.7, 2.72, 2.81, 2.81, 2.81, 2.93, 3.1]}, "guest_Voronoi_volume_A3": 15.2, "largest_move_of_the_host_A": 0.32, "guest_Bader_charge_e": -3.19, "segregation_energy_eV": -0.74}}, {"form": "in place of Sc, 2.8 Å from the plane", "such_places_per_nm2": 1.22, "r²SCAN": {"site_without_the_guest": {"neighbours": "12 Al at a mean 2.88 Å", "Voronoi_volume_A3": 16.8}, "guest_off_that_site_A": 0.5, "guest_to_neighbours_A": {"Al": [2.48, 2.59, 2.6, 2.67, 2.68, 2.75, 2.77, 2.82, 2.86, 3.05, 3.06]}, "guest_Voronoi_volume_A3": 15.1, "largest_move_of_the_host_A": 0.25, "segregation_energy_eV": -0.72}}, {"form": "in place of Sc, 1.5 Å from the plane", "such_places_per_nm2": 2.44, "r²SCAN": {"site_without_the_guest": {"neighbours": "11 Al at a mean 3.00 Å and 1 Sc at a mean 3.05 Å", "Voronoi_volume_A3": 19.2}, "guest_off_that_site_A": 0.65, "guest_to_neighbours_A": {"Al": [2.46, 2.58, 2.58, 2.64, 2.65, 2.72, 2.79, 2.92], "Sc": [3.29, 3.72, 3.81, 4.09]}, "guest_Voronoi_volume_A3": 17.3, "largest_move_of_the_host_A": 0.24, "guest_Bader_charge_e": -3.1, "segregation_energy_eV": -0.71}}, {"form": "in place of Sc, 3.5 Å from the plane", "such_places_per_nm2": 1.22, "r²SCAN": {"site_without_the_guest": {"neighbours": "12 Al at a mean 2.89 Å", "Voronoi_volume_A3": 17.1}, "guest_off_that_site_A": 0.33, "guest_to_neighbours_A": {"Al": [2.54, 2.64, 2.66, 2.73, 2.75, 2.79, 2.81, 2.91, 2.92, 2.95, 3.08, 3.13]}, "guest_Voronoi_volume_A3": 15.6, "largest_move_of_the_host_A": 0.21, "guest_Bader_charge_e": -2.64, "segregation_energy_eV": -0.43}}], "lowest_form": {"segregation_energy_eV": {"r²SCAN": -1.47, "PBEsol": -1.4, "RPBE": -1.23}, "agreement": "The methods agree on the sign. In r²SCAN, PBEsol and RPBE the boundary binds the guest. They span 0.24 eV, or 16% of the largest."}, "cohesion": {"method": "The cell is parted at the weakest cut that was found for the clean boundary (others may be as weak) by 13 Å of vacuum, with a dipole correction, and relaxed. The change in the work of separation is the guest's energy on the faces less that in its lowest form at the boundary (Rice and Wang's measure), so a positive one strengthens it and a negative one embrittles it. This is ideal brittle parting, with no plasticity, and it matters only as far as the guest gathers there. r²SCAN relaxed 5 of the potential's forms on the faces.", "lab_check": "Too few measurements could be compared to pass or fail our changes to cohesion in conducting compounds. r²SCAN had the right sign for 0 of 2 guests that mechanical tests find to strengthen NiAl's boundaries, or for 2 of 2 with the guest left where the cut finds it. No other compound was checked.", "doubts": ["Some of these results are doubtful; see the notes after them."], "with_the_guest_in_its_lowest_form_on_or_just_under_either_face": {"form": "in place of Sc, 1.7 Å beneath the outermost plane of a face that ends in Al", "r²SCAN": {"site_without_the_guest": {"neighbours": "8 Al at a mean 3.11 Å and 3 Sc at a mean 3.15 Å"}, "guest_off_that_site_A": 0.75, "guest_to_neighbours_A": {"Al": [2.52, 2.67, 2.68, 2.7, 2.76, 2.78, 2.86], "Sc": [2.82, 2.85, 2.87]}, "guest_Voronoi_volume_A3": 16.9, "largest_move_of_the_host_A": 0.96, "change_in_work_function_eV": 0.02, "segregation_energy_eV": -2.02}, "change_in_work_of_separation_eV_per_guest": {"r²SCAN": -0.55, "PBEsol": -0.59, "RPBE": -0.42}, "at_this_coverage": {"r²SCAN": {"J_m2": -0.05, "percent_of_the_clean_work": -2.2}}, "agreement": "The methods agree on the sign. In r²SCAN, PBEsol and RPBE it lowers the work of separation of the boundary. They span 0.17 eV, or 29% of the largest."}, "with_the_guest_left_where_that_cut_finds_it": {"form": "in place of Sc, 1.1 Å beneath the outermost plane of a face that ends in Al and Sc, though open to the vacuum", "r²SCAN": {"site_without_the_guest": {"neighbours": "7 Al at a mean 2.87 Å"}, "guest_off_that_site_A": 0.72, "guest_to_neighbours_A": {"Al": [2.42, 2.42, 2.55, 2.55, 2.6, 2.68, 2.69]}, "largest_move_of_the_host_A": 0.28, "guest_Bader_charge_e": -3.81, "change_in_work_function_eV": 0.15, "segregation_energy_eV": -1.36}, "change_in_work_of_separation_eV_per_guest": {"r²SCAN": 0.11, "PBEsol": 0.07, "RPBE": 0.04}, "at_this_coverage": {"r²SCAN": {"J_m2": 0.01, "percent_of_the_clean_work": 0.4}}, "agreement": "In r²SCAN and PBEsol it raises the work of this parting, which isn't the easiest. In RPBE the value is within 0.05 eV of zero. They span 0.07 eV, or 64% of the largest."}, "notes_on_the_results": {"doubts": ["In r²SCAN, on the faces, the cell without the guest is magnetic, which may be an artefact."]}}, "structure": {"about": "The lowest form at the boundary, relaxed in r²SCAN, in Å, from the guest outwards. The boundary is normal to z.", "cell": [[11.559, 7.078, 0.0], [-11.559, 7.078, 0.0], [0.0, 0.0, 25.61]], "atoms": "Ru 0.00 0.00 0.00; Al -1.26 0.04 -2.22; Al 0.16 -2.26 -1.30; Al -1.27 0.39 2.30; Al 1.60 0.06 -2.14; Al -2.70 0.01 0.14; Al -1.27 2.39 -0.11; Al 1.48 0.38 2.28; Al 1.46 2.34 -0.07; Al -1.26 -2.19 1.17; Al 1.48 -2.11 1.14; Al 3.08 0.12 0.23; Sc 0.17 2.42 -2.92; Sc -2.73 -2.33 -1.40; Sc 3.09 -2.31 -1.32; Sc 0.13 2.78 2.98; Al -1.30 -1.96 3.89; Al 1.66 -2.01 3.83; Al -1.26 -2.30 -3.84; Al -2.71 2.39 -2.95; Al 0.19 0.07 -4.68; Al -4.16 0.03 -2.24; Al 1.62 -2.28 -3.82; Al -4.07 0.35 2.39; Al -1.27 -4.56 -0.17; Sc 3.12 2.73 2.32; Al 0.18 0.38 4.73; Al -4.10 2.46 -0.17; Al 1.55 -4.52 -0.30; Al -4.12 -2.24 1.19; Al -2.70 2.82 2.87; Al 3.05 2.40 -2.91; Al 0.17 4.70 -1.25; Al 4.48 0.06 -2.22; Al -1.26 4.81 1.20; Sc 0.11 -4.30 2.89; Al 4.55 2.49 -0.29; Al 4.58 0.24 2.46; Al 1.52 4.86 1.22; Al 4.65 -2.19 1.19; Sc -2.71 0.06 -4.71; Sc 0.17 -4.64 -2.93; Sc -2.69 0.40 4.81; Sc -5.61 0.09 0.12; Sc 3.06 0.08 -4.71; Sc -2.69 4.74 -1.36; Sc 3.06 0.36 4.79; Sc 3.07 -4.35 2.21; Sc 3.05 4.76 -1.28; Al -2.70 -4.26 2.94; Sc 5.99 0.09 0.12; Al -4.11 -1.98 3.94; Al -1.26 2.43 -5.48; Al -4.17 -2.31 -3.85; Al -2.71 -4.68 -2.96; Al -5.60 -2.31 -1.33; Al 1.62 2.44 -5.48; Al -1.25 4.76 -3.84; Al 4.45 -2.07 3.90; Al 3.07 -4.65 -2.96; Al 1.62 4.77 -3.82; Al -1.26 2.75 5.55; Al 4.51 -2.29 -3.84; Al 1.65 2.74 5.50; Al 5.98 -2.31 -1.33; Al -1.30 5.09 3.94; Al 1.70 5.03 3.92; Sc 0.19 -1.99 6.40; Sc 0.19 -2.27 -6.34; Sc -5.59 2.42 -2.94; Sc -5.53 2.73 2.95; Sc 5.94 2.41 -2.92; Al -1.26 -4.31 5.52; Al 1.66 -4.31 5.44; Al -2.70 -2.00 6.42; Sc 6.05 2.73 2.94; Al -2.71 -2.28 -6.36; Al -1.26 -4.64 -5.48; Al -4.15 2.43 -5.48; Al -5.61 0.08 -4.73; Al -1.27 0.04 -7.24; Al 1.62 -4.63 -5.48; Al -6.94 -2.20 1.20; Al -5.57 0.38 4.82; Al 3.07 -2.01 6.40; Al -1.26 0.34 7.28; Al -7.07 0.05 -2.24; Al 3.07 -2.26 -6.36; Al -7.01 0.26 2.48; Al -7.00 2.52 -0.33; Al -4.14 2.74 5.55; Al 1.63 0.34 7.27; Al 1.65 0.06 -7.29; Al 4.51 2.44 -5.48; Al 4.49 2.73 5.48; Al 5.95 0.08 -4.72; Al 5.97 0.38 4.82; Al 7.41 0.03 -2.25; Al 7.45 2.48 -0.22; Al 7.44 -2.25 1.20; Al 7.49 0.33 2.43; Sc 0.19 4.79 -6.35; Al -4.15 -4.33 5.54; Sc 0.19 5.07 6.43; Al 0.18 -6.67 4.81; Al 0.17 2.41 -7.97; Al -7.07 -2.06 3.91; Al -4.15 0.04 -7.24; Al -7.06 -2.30 -3.83; Al -4.15 0.34 7.29; Al -2.71 4.79 -6.36; Al -8.49 0.17 0.22; Al 0.19 2.70 8.06; Al 3.07 4.81 -6.36; Al 4.51 0.34 7.28; Al 4.49 0.06 -7.30; Al -2.71 5.07 6.43; Al 7.44 -1.99 3.94; Al 7.40 -2.31 -3.85; Sc -2.71 2.40 -7.94; Al 3.08 5.05 6.43; Sc -5.60 -2.01 6.44; Sc -5.61 -2.29 -6.36; Sc 3.07 2.46 -7.94; Al 8.87 0.07 0.16; Sc -2.70 2.71 8.07; Sc 5.95 -2.02 6.43; Sc 5.96 -2.29 -6.36; Sc 3.07 2.69 8.06; Al 0.19 -4.37 8.05; Al -1.25 -2.00 8.92; Al 0.17 -4.67 -7.97; Al -1.30 -2.29 -8.86; Al -7.04 2.45 -5.49; Al 1.63 -2.02 8.93; Al 1.68 -2.20 -8.89; Al -7.05 2.74 5.48; Al 7.40 2.43 -5.48; Sc -2.70 -4.36 8.07; Sc -2.71 -4.68 -7.94; Sc 3.07 -4.38 8.04; Sc 3.07 -4.62 -7.94; Sc -8.49 0.07 -4.73; Sc -8.48 0.35 4.85; Sc 0.18 0.33 9.83; Sc 0.11 0.06 -9.86; Al -5.59 2.41 -7.97; Al -4.12 -2.29 -8.86; Sc 8.86 0.05 -4.72; Al -4.15 -2.01 8.93; Sc 8.86 0.39 4.86; Al -7.04 0.33 7.30; Al -1.30 4.79 -8.86; Al -7.07 0.06 -7.30; Al -9.92 0.04 -2.24; Al -5.60 2.70 8.06; Al -2.70 0.35 9.82; Al 4.46 -2.20 -8.89; Al 4.51 -2.02 8.94; Al -2.71 -0.03 -9.85; Al 5.97 2.41 -7.97; Al -9.96 0.26 2.49; Al 1.68 4.87 -8.89; Al 3.07 0.32 9.82; Al -1.25 5.07 8.94; Al 7.41 0.04 -7.24; Al 5.96 2.70 8.06; Al 7.41 0.34 7.30; Al 1.63 5.06 8.95; Al 10.25 0.34 2.43; Al 10.31 0.02 -2.25; Al 1.58 2.55 -10.30; Al -1.32 2.46 -10.37; Al -1.26 2.72 10.55; Al 1.64 2.69 10.56; Sc 3.07 0.09 -10.59; Sc -5.53 0.06 -9.86; Sc -5.59 0.33 9.84; Sc -11.36 0.09 0.12; Al 1.58 -4.53 -10.30; Al -4.10 2.46 -10.37; Al -1.32 -4.62 -10.37; Al -1.25 -4.35 10.54; Sc 5.97 0.33 9.84; Al 1.64 -4.38 10.55; Al 4.56 2.55 -10.30; Sc 6.03 0.06 -9.86; Al -7.04 -2.02 8.95; Al -7.10 -2.20 -8.89; Al 0.17 -2.02 11.46; Al -4.16 2.72 10.55; Al 7.40 -2.01 8.94; Al 4.50 2.70 10.56; Al 7.44 -2.29 -8.86; Al -1.28 -2.06 -11.61; Al 1.51 -2.10 -11.61; Sc -2.71 -2.01 11.41; Sc 0.18 -6.74 9.84; Sc 3.07 -2.04 11.48; Al -4.15 -4.36 10.55; Al -11.37 0.08 -4.72; Al -9.91 0.06 -7.30; Al -9.93 0.34 7.30; Al -4.14 -2.06 -11.61; Al 0.17 5.06 11.47; Al 1.58 0.24 12.45; Al 10.30 0.04 -7.24; Al -1.29 0.27 12.56; Al 10.30 0.35 7.30; Al 4.63 -2.10 -11.61; Al -1.28 5.02 -11.61; Al -7.00 2.55 -10.30; Al 1.51 4.98 -11.61; Sc -2.71 5.06 11.41; Sc 3.07 5.03 11.49; Al -5.58 -2.02 11.47; Sc 0.19 2.65 -12.68; Al -7.06 2.70 10.55; Al -8.49 0.33 9.83; Al 7.46 2.46 -10.37; Al 5.97 -2.02 11.46; Al -2.71 2.68 -12.63; Al 3.07 2.58 -12.58; Al -4.13 0.27 12.57; Al 8.85 0.35 9.83; Al 8.85 -0.03 -9.85; Al 4.57 0.24 12.46; Sc 0.19 -4.42 -12.68; Sc -8.49 0.09 -10.59; Al -2.71 -4.39 -12.63; Al -6.93 -2.10 -11.61; Al 3.07 -4.50 -12.58; Al 7.42 -2.06 -11.61; Sc -5.61 2.65 -12.68; Sc 5.95 2.65 -12.68; Al -7.00 0.24 12.46; Al 7.43 0.27 12.56; Sc -11.44 0.06 -9.86; Al -9.98 0.24 12.46; Al 10.27 0.27 12.56"}, "run_times": ["relaxations with the learned potential PET-MAD, which propose the guest's sites, 3 runs (108 to 240 atoms): 72 to 467 s each on 16 vCPUs (AMD EPYC, Intel Xeon).", "r²SCAN relaxation, 10 runs (108 to 240 atoms): 72 to 473 s each on 8 vCPUs (AMD EPYC, AMD EPYC 9755, Intel Xeon).", "r²SCAN single point, with a search for lower electronic states, in the DFT code, 2 runs (108 atoms): 221 to 295 s each on 8 vCPUs (AMD EPYC).", "PBEsol stresses of the perfect crystal, for its lattice, in the DFT code (4 atoms): 5 s on 16 vCPUs (AMD EPYC).", "PBEsol single point, with a search for lower electronic states, in the DFT code, 2 runs (108 atoms): 75 to 80 s each on 8 vCPUs (AMD EPYC, Intel Xeon).", "RPBE stresses of the perfect crystal, for its lattice, in the DFT code (4 atoms): 5 s on 16 vCPUs (AMD EPYC).", "RPBE single point, with a search for lower electronic states, in the DFT code, 2 runs (108 atoms): 100 to 262 s each on 8 vCPUs (AMD EPYC, Intel Xeon).", "r²SCAN single point, with a search for lower electronic states, in the DFT code, in which at least one calculation stopped for want of memory, 7 runs: 50 to 179 s each on 16 vCPUs (AMD EPYC, AMD EPYC 9755, Intel Xeon).", "r²SCAN single point, with a search for lower electronic states, in the DFT code, 5 runs (240 atoms): 52 to 145 s each on one H100.", "r²SCAN single point, with a search for lower electronic states, in the DFT code, 6 runs (240 atoms): 640 to 1,196 s each on 32 vCPUs (AMD EPYC, Intel Xeon).", "PBEsol single point, with a search for lower electronic states, in the DFT code (240 atoms): 587 s on 16 vCPUs (Intel Xeon 6975P-C).", "PBEsol single point, with a search for lower electronic states, in the DFT code, 4 runs (240 atoms): 27 to 62 s each on one H100.", "RPBE single point, with a search for lower electronic states, in the DFT code (240 atoms): 675 s on 16 vCPUs (AMD EPYC).", "RPBE single point, with a search for lower electronic states, in the DFT code, 4 runs (240 atoms): 27 to 53 s each on one H100.", "r²SCAN relaxation (240 atoms): 33 s on one H100.", "r²SCAN relaxation, 9 runs (240 atoms): 730 to 2,063 s each on 16 vCPUs (AMD EPYC, AMD EPYC 9755, Intel Xeon, Intel Xeon 6975P-C)."]}